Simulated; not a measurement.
{"series": "Ions by the loss of F from GeF₃₋ₙIₙ, in the gas", "what_changes": "the number of F ligands that I replaces, n", "about": "These values are gathered from the members' own records, and the series may have further members that aren't given here. A pair of members is compared in the methods that have both. The methods disagree on it if two put it in opposite orders, each by more than any stated margin, and it's otherwise too close to tell if one is within that margin. Signs are counted likewise. A percentage is null where the mean size is within the margin. Agreement between methods doesn't show that they're right.", "quantities": [{"quantity": "the threshold at 0 K of dissociative attachment, with the electron on what is lost, in eV", "methods_and_checks": ["A threshold is the least energy that an electron has to bring for the parts at rest, with no barrier or resonance calculated, and a negative one means that the step gives out energy. Single points in PySCF, in a triple-zeta basis with diffuse functions (quadruple zeta for CCSD(T)), on ωB97X-D3(BJ) structures, with a shared spin–orbit shift and, unless the value is vertical, zero-point energy. A member may never have been made. Each ion has the lowest form that any start reached. Other isomers weren't searched for, and may lie lower. Thresholds of attachment aren't checked against measurements."], "members": [{"member": "e⁻ + GeF3 → GeF2 + F⁻", "ωB97M-V": -0.57, "PBE0-D3(BJ)": -0.37, "r²SCAN-D4": -0.23, "B2GP-PLYP-D3(BJ)": -0.5, "CCSD(T)": -0.48}, {"member": "e⁻ + GeFI2 → GeI2 + F⁻", "ωB97M-V": 0.09, "PBE0-D3(BJ)": 0.18, "r²SCAN-D4": 0.31, "B2GP-PLYP-D3(BJ)": 0.07, "CCSD(T)": 0.1}], "agreement": {"margin": 0.05, "all methods": {"on_each_member's_sign": {"agree": 2, "disagree": 0}, "on_each_pair's_order": {"agree": 1, "disagree": 0}}, "PBE0-D3(BJ) against ωB97M-V": {"on_each_member's_sign": {"agree": 2, "disagree": 0}, "on_each_pair's_order": {"agree": 1, "disagree": 0}, "mean_difference": 0.145, "mean_absolute_difference_as_percent_of_the_mean_size": 43.9, "mean_absolute_difference_in_changes_between_members_as_percent_of_their_mean_size": 16.7}, "r²SCAN-D4 against ωB97M-V": {"on_each_member's_sign": {"agree": 2, "disagree": 0}, "on_each_pair's_order": {"agree": 1, "disagree": 0}, "mean_difference": 0.28, "mean_absolute_difference_as_percent_of_the_mean_size": 84.8, "mean_absolute_difference_in_changes_between_members_as_percent_of_their_mean_size": 18.2}, "B2GP-PLYP-D3(BJ) against ωB97M-V": {"on_each_member's_sign": {"agree": 2, "disagree": 0}, "on_each_pair's_order": {"agree": 1, "disagree": 0}, "mean_difference": 0.025, "mean_absolute_difference_as_percent_of_the_mean_size": 13.6, "mean_absolute_difference_in_changes_between_members_as_percent_of_their_mean_size": 13.6}, "CCSD(T) against ωB97M-V": {"on_each_member's_sign": {"agree": 2, "disagree": 0}, "on_each_pair's_order": {"agree": 1, "disagree": 0}, "mean_difference": 0.05, "mean_absolute_difference_as_percent_of_the_mean_size": 15.2, "mean_absolute_difference_in_changes_between_members_as_percent_of_their_mean_size": 12.1}}}, {"quantity": "the threshold at 0 K of dissociative ionisation, in eV", "methods_and_checks": ["A threshold is the least energy that an electron has to bring for the parts at rest, with no barrier or resonance calculated, and a negative one means that the step gives out energy. Single points in PySCF, in a triple-zeta basis with diffuse functions (quadruple zeta for CCSD(T)), on ωB97X-D3(BJ) structures, with a shared spin–orbit shift and, unless the value is vertical, zero-point energy. A member may never have been made. Each ion has the lowest form that any start reached. Other isomers weren't searched for, and may lie lower. The check that follows covers only the members that are marked as within it. On 16 measured thresholds of dissociative ionisation (of halomethanes, three hydrides and three carbonyls), ωB97M-V is off by a mean of 0.25 eV (2.1%), which passes the limit of 3% that was set beforehand, as do its trends."], "members": [{"member": "e⁻ + GeF3 → GeF2⁺ + F + 2 e⁻", "ωB97M-V": 14.31, "PBE0-D3(BJ)": 14.27, "r²SCAN-D4": 14.42, "B2GP-PLYP-D3(BJ)": 14.36, "CCSD(T)": 14.46}, {"member": "e⁻ + GeFI2 → GeI2⁺ (rearranged) + F + 2 e⁻", "note": "GeI2⁺ has 1 new I–I contact at a bonding distance (3.13 Å). So this value isn't comparable with an intact ion's.", "ωB97M-V": 12.34, "PBE0-D3(BJ)": 12.22, "r²SCAN-D4": 12.44, "B2GP-PLYP-D3(BJ)": 12.26, "CCSD(T)": 12.38}], "agreement": {"margin": 0.05, "all methods": {"on_each_member's_sign": {"agree": 2, "disagree": 0}, "on_each_pair's_order": {"agree": 1, "disagree": 0}}, "PBE0-D3(BJ) against ωB97M-V": {"on_each_member's_sign": {"agree": 2, "disagree": 0}, "on_each_pair's_order": {"agree": 1, "disagree": 0}, "mean_difference": -0.08, "mean_absolute_difference_as_percent_of_the_mean_size": 0.6, "mean_absolute_difference_in_changes_between_members_as_percent_of_their_mean_size": 4.1}, "r²SCAN-D4 against ωB97M-V": {"on_each_member's_sign": {"agree": 2, "disagree": 0}, "on_each_pair's_order": {"agree": 1, "disagree": 0}, "mean_difference": 0.105, "mean_absolute_difference_as_percent_of_the_mean_size": 0.8, "mean_absolute_difference_in_changes_between_members_as_percent_of_their_mean_size": 0.5}, "B2GP-PLYP-D3(BJ) against ωB97M-V": {"on_each_member's_sign": {"agree": 2, "disagree": 0}, "on_each_pair's_order": {"agree": 1, "disagree": 0}, "mean_difference": -0.015, "mean_absolute_difference_as_percent_of_the_mean_size": 0.5, "mean_absolute_difference_in_changes_between_members_as_percent_of_their_mean_size": 6.6}, "CCSD(T) against ωB97M-V": {"on_each_member's_sign": {"agree": 2, "disagree": 0}, "on_each_pair's_order": {"agree": 1, "disagree": 0}, "mean_difference": 0.095, "mean_absolute_difference_as_percent_of_the_mean_size": 0.7, "mean_absolute_difference_in_changes_between_members_as_percent_of_their_mean_size": 5.6}}}, {"quantity": "the threshold at 0 K of dissociative attachment, with the electron on what remains, in eV", "methods_and_checks": ["A threshold is the least energy that an electron has to bring for the parts at rest, with no barrier or resonance calculated, and a negative one means that the step gives out energy. Single points in PySCF, in a triple-zeta basis with diffuse functions (quadruple zeta for CCSD(T)), on ωB97X-D3(BJ) structures, with a shared spin–orbit shift and, unless the value is vertical, zero-point energy. A member may never have been made. Each ion has the lowest form that any start reached. Other isomers weren't searched for, and may lie lower. Thresholds of attachment aren't checked against measurements."], "members": [{"member": "e⁻ + GeF3 → GeF2⁻ + F", "ωB97M-V": 2.06, "PBE0-D3(BJ)": 2.02, "r²SCAN-D4": 2.19, "B2GP-PLYP-D3(BJ)": 2.13, "CCSD(T)": 2.16}, {"member": "e⁻ + GeFI2 → GeI2⁻ + F", "ωB97M-V": 1.53, "PBE0-D3(BJ)": 1.5, "r²SCAN-D4": 1.66, "B2GP-PLYP-D3(BJ)": 1.59, "CCSD(T)": 1.55}], "agreement": {"margin": 0.05, "all methods": {"on_each_member's_sign": {"agree": 2, "disagree": 0}, "on_each_pair's_order": {"agree": 1, "disagree": 0}}, "PBE0-D3(BJ) against ωB97M-V": {"on_each_member's_sign": {"agree": 2, "disagree": 0}, "on_each_pair's_order": {"agree": 1, "disagree": 0}, "mean_difference": -0.035, "mean_absolute_difference_as_percent_of_the_mean_size": 1.9, "mean_absolute_difference_in_changes_between_members_as_percent_of_their_mean_size": 1.9}, "r²SCAN-D4 against ωB97M-V": {"on_each_member's_sign": {"agree": 2, "disagree": 0}, "on_each_pair's_order": {"agree": 1, "disagree": 0}, "mean_difference": 0.13, "mean_absolute_difference_as_percent_of_the_mean_size": 7.2, "mean_absolute_difference_in_changes_between_members_as_percent_of_their_mean_size": 0.0}, "B2GP-PLYP-D3(BJ) against ωB97M-V": {"on_each_member's_sign": {"agree": 2, "disagree": 0}, "on_each_pair's_order": {"agree": 1, "disagree": 0}, "mean_difference": 0.065, "mean_absolute_difference_as_percent_of_the_mean_size": 3.6, "mean_absolute_difference_in_changes_between_members_as_percent_of_their_mean_size": 1.9}, "CCSD(T) against ωB97M-V": {"on_each_member's_sign": {"agree": 2, "disagree": 0}, "on_each_pair's_order": {"agree": 1, "disagree": 0}, "mean_difference": 0.06, "mean_absolute_difference_as_percent_of_the_mean_size": 3.3, "mean_absolute_difference_in_changes_between_members_as_percent_of_their_mean_size": 15.1}}}]}